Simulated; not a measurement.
{"film": "amorphous In–Zn oxide (In:Zn = 1:5)", "defect": "two added H, from a split H₂", "method": "Plane-wave PAW DFT in VASP 6.6.1, with the potentials In_d, Ga_d_GW, Zn, O and H, at 450 eV, in a periodic amorphous cell of about 72 metal atoms, made self-consistent at the one k-point (¼, ¼, ¼). Each run begins with a rough one in PBEsol, which in a charged cell gives a BRMIX warning, as it starts from neutral atoms. Every run is a single point at a structure that r²SCAN relaxed in our DFT code, in a cell that a learned potential had quenched. A defect's structure is a minimum from a search about one site. It needn't be the lowest there, nor its charge the stable one. The cell has one defect for about 100 O, and a uniform background cancels any charge. Its O are matched to the perfect film's by the least movement, which also names any vacant site, and a distance from the defect is from the nearest of that site and its H. r²SCAN and LAK are meta-GGAs, and HSE06 is a screened hybrid. A quadrupole coupling, as NMR sees it, is C_Q = eQV_zz/h, where V_zz is the largest principal value in size of the electric field gradient at the nucleus, with the atoms at rest and no spin. η is that tensor's asymmetry, from 0 to 1, and near 1 the sign of C_Q means little. Q is 2.85783 for ²H, −25.58 for ¹⁷O, 772 for ¹¹⁵In, 107 for ⁷¹Ga and 122 for ⁶⁷Zn, in mb (Pyykkö, Mol. Phys. 116, 1328, 2018), the last good to 8%. The cores are frozen, so their polarisation is left out. The atoms described are any H, any hydroxyl's O, the nearest metal to any H on metal and, where electrons are trapped, the nearby metal or pair of metals whose spheres gain most s electrons in r²SCAN. Beside an H, those must also match the metals that hold the electrons in our DFT code. If that leaves no O or no metal, the most changed one is added, which is that within 4 Å whose 1s level the defect moves most, up or down. In, Ga and Zn count as bonded to O within 2.65, 2.35 and 2.5 Å, and to H within 2.45, 2.2 and 2.25, and H to O within 1.3.", "film's_making": "The film is modelled by 6 cubic, periodic and stoichiometric cells of 150 atoms, with no surface and no hydrogen of their own. A learned potential cooled each from a melt, at 30 K/ps from 1,900 to 700 K, at no pressure. Most compositions were cooled more slowly, but those like this one then tend to crystallise. 2 more of this film's cells were dropped for beginning to crystallise. r²SCAN relaxed the cells to zero pressure, though a cube keeps a shear stress of about 1 GPa, and aged them: it put a vacancy (neutral, and +2) or a proton at each O, or a hydride beside each metal atom, relaxed, undid that and relaxed again, and kept any form that was over 0.04 eV lower with no O–O or metal–metal bond. A wider search can still find lower ones. A sputtered or ALD film isn't made so, and its structure may differ.", "known_errors": "Against PySCF's r²SCAN with all electrons in 11 small molecules, the gradients at In, Ga and Zn were on average 10 to 12% too small with the usual potentials, and 2 to 4% with semicore ones, which free the next s and p shells. With either they were about 4% too small at O, and 3% too large at H. In four cells of amorphous InGaZnO₄, semicore potentials raised In's by 10%, Ga's by 9% and Zn's by 4%. No value here is corrected for that. In five defects' cells with the usual potentials, a cutoff of 600 eV or four k-points moved an element's in r²SCAN by under 1% on average. No larger cell was tried, and no second code has repeated a film.", "lab_check": "Against seven measured couplings of Zn, Ga and O in crystalline oxides and hydroxides, r²SCAN's median miss was 20%, which misses our bar of 15%, LAK's 20% and HSE06's 18%. r²SCAN's were 20 to 26% too small at three Ga, 43% at the one Zn, and up to 17% too large at three O. With semicore potentials, which we tried afterwards, its median miss was 18%. We found none at In or H, or in a film.", "series": "Quadrupole couplings: split H₂ molecules in amorphous In–Zn oxide (In:Zn = 1:5)", "cell": {"name": "cell 1, site 123", "atoms_with_no_defect": "In12 Zn60 O78", "side_Å": 12.31, "film's_density_g/cm³": 5.92}, "charge": "0", "hydrogen_is": "one H on metal and a hydroxyl", "atoms_within_4_Å_of_the_defect_or_described_below,_by_their_numbers_in_this_cell,_xyz_in_Å": "H 150: 0.00 0.00 0.00; H 151: 0.10 0.41 1.44; O 137: -0.36 -0.40 -0.83; Zn 38: 0.18 -0.97 2.27; Zn 14: -1.98 -1.35 0.09; Zn 24: 1.13 -1.38 -1.76; In 2: -0.40 2.95 1.24; In 5: -1.29 1.22 -2.06; O 140: 0.74 2.57 3.04; O 145: -0.44 -0.33 4.08; O 115: -1.74 2.22 -0.31; Zn 26: -0.78 1.61 3.88; O 111: -0.89 -2.41 1.29; O 123: 2.92 1.03 1.77; O 133: -1.99 2.41 2.60; Zn 52: -2.90 1.46 1.23; Zn 63: 2.33 1.36 3.52; O 132: 0.68 1.81 -2.65; O 89: 1.54 -2.32 2.67; O 134: 1.45 -2.98 -0.65; O 109: -3.35 -0.31 0.94; O 121: -2.25 -0.49 -2.89; O 141: 1.31 3.70 0.25; O 101: 2.79 -0.66 -2.46; Zn 60: 2.48 -2.78 0.98; Zn 40: -1.61 -2.51 -2.44; O 108: 0.10 -2.05 -3.29; Zn 16: -0.07 -3.88 0.20", "about_this_form": ["The film doesn't go back once this defect is undone, so its changes include a lasting rearrangement."], "nuclei": [{"nucleus": "²H of atom 150", "is": "a hydroxyl's H", "neighbours_(and_how_many_O_each_metal_has)": "nearest O at 0.988 and 2.84 Å; its O has Zn at 2.01 Å (4 O), Zn at 2.09 Å (4 O), In at 2.24 Å (5 O); H at 1.50 Å", "C_Q_MHz": {"r²SCAN": 0.229, "LAK": 0.226, "HSE06": 0.231}, "η": {"r²SCAN": 0.01, "LAK": 0.01, "HSE06": 0.01}}, {"nucleus": "²H of atom 151", "is": "an H on metal", "neighbours_(and_how_many_O_each_metal_has)": "Zn at 1.62 Å (3 O); nearest O at 2.46 and 2.76 Å; H at 1.50 Å", "C_Q_MHz": {"r²SCAN": 0.054, "LAK": 0.056, "HSE06": 0.055}, "η": {"r²SCAN": 0.42, "LAK": 0.43, "HSE06": 0.42}}, {"nucleus": "¹⁷O of atom 137", "is": "a hydroxyl's O", "neighbours_(and_how_many_O_each_metal_has)": "Zn at 2.01 Å (4 O), Zn at 2.09 Å (4 O), In at 2.24 Å (5 O); H at 0.988 Å", "from_the_defect_Å": 0.99, "in_the_perfect_film": "Zn at 1.92 Å (4 O), Zn at 1.95 Å (4 O), In at 2.11 Å (5 O)", "moved_from_there_Å": 0.07, "in_the_perfect_film_in_r²SCAN": {"C_Q_MHz": 3.89, "η": 0.48}, "C_Q_MHz": {"r²SCAN": -4.35, "LAK": -4.6, "HSE06": -4.4}, "η": {"r²SCAN": 0.62, "LAK": 0.58, "HSE06": 0.59}}, {"nucleus": "⁶⁷Zn of atom 38", "is": "the nearest metal to an H on metal", "neighbours": "O at 1.95, 2.02 and 2.05 Å; H at 1.62 Å; nearest metal Zn at 3.09 Å", "from_the_defect_Å": 1.62, "in_the_perfect_film": "O at 1.99, 2.00, 2.03 and 2.09 Å; nearest metal Zn at 2.95 Å", "moved_from_there_Å": 0.25, "in_the_perfect_film_in_r²SCAN": {"C_Q_MHz": 28.5, "η": 0.36}, "C_Q_MHz": {"r²SCAN": -23.5, "LAK": -23.7, "HSE06": -24.4}, "η": {"r²SCAN": 0.85, "LAK": 0.86, "HSE06": 0.82}}], "other_atoms_within_4_Å": {"columns": "the atom (and its neighbours), its distance from the defect in Å, C_Q in MHz in the perfect film in r²SCAN, the same here in r²SCAN, LAK and HSE06, and η here in r²SCAN", "rows": ["Zn 14 (4 O) 2.39 -11.3 17.2 17.6 17.8 0.47", "Zn 24 (4 O) 2.51 -17.4 11.2 11.4 11.4 0.86", "In 2 (5 O) 2.59 288 255 252 270 0.42", "In 5 (5 O) 2.72 103 -147 -146 -158 0.53", "O 140 (InZn3) 2.76 2.49 2.52 2.43 2.63 0.64", "O 145 (Zn4) 2.79 -1.17 -0.79 -0.81 -0.78 0.65", "O 115 (In2Zn2) 2.84 3.40 3.90 3.69 4.10 0.80", "Zn 26 (4 O) 2.85 31.0 9.7 9.9 10.0 0.84", "O 111 (Zn4) 2.88 -2.30 -1.51 -1.50 -1.51 0.37", "O 123 (InZn2) 2.91 3.78 4.82 4.44 5.02 0.44", "O 133 (InZn3) 3.12 -2.92 0.81 0.74 0.90 0.50", "Zn 52 (4 O) 3.19 26.6 -26.9 -27.1 -28.3 0.44", "Zn 63 (4 O) 3.20 30.2 27.4 28.0 27.9 0.43", "O 132 (In2Zn2) 3.28 -2.80 -3.11 -2.87 -3.40 0.55", "O 89 (InZn3) 3.33 -2.03 -2.03 -1.94 -2.11 0.36", "O 134 (Zn4) 3.37 -1.60 -1.80 -1.70 -1.89 0.44", "O 109 (Zn4) 3.49 -1.38 1.51 1.45 1.56 0.72", "O 121 (InZn3) 3.69 4.01 4.16 3.98 4.29 0.58", "O 141 (In3) 3.70 3.40 3.52 3.31 3.70 0.25", "O 101 (In2Zn2) 3.78 -1.66 1.74 1.58 1.87 0.79", "Zn 60 (4 O) 3.85 19.3 19.2 19.7 19.7 0.51", "Zn 40 (4 O) 3.85 37.8 41.0 41.7 41.4 0.47", "O 108 (Zn4) 3.88 2.07 2.22 2.10 2.31 0.47", "Zn 16 (4 O) 3.89 14.0 12.2 12.6 12.5 0.91"]}, "run_times": ["r²SCAN ground state, with core levels and field gradients, in VASP, 2 runs (150 to 152 atoms): 406 to 479 s each on 16 vCPUs (AMD EPYC).", "LAK ground state, with core levels and field gradients, in VASP (152 atoms): 658 s on 16 vCPUs (AMD EPYC).", "HSE06 ground state, with core levels and field gradients, in VASP (152 atoms): 2,548 s on 16 vCPUs (AMD EPYC)."]}